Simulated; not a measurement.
{"formula": "Na3VSe4", "space_group": "P-43m", "property": "electric field gradients and quadrupole couplings", "method": {"name": "r²SCAN+rVV10", "program": "dft", "known_error": "In our tests on 74 crystals, 83 quadrupole couplings of various elements lay typically 10% from the measured ones, and within 25% four times in five, though small ones can be far off."}, "notes": ["The gradients are for atoms at rest. Vzz is the tensor's principal value of largest size. A coupling is the size of eQVzz/h, for the isotope's tabulated quadrupole moment Q (Stone, IAEA, INDC(NDS)-0833, 2021).", "The remaining notes are on the crystal's structure and ground state.", "The gap in r²SCAN+rVV10 is typically 20 to 30% too narrow, by our tests."], "structure": {"cell": {"a": 6.999}, "sites": [["Na", "3c", 0, 0.5, 0.5], ["V", "1b", 0.5, 0.5, 0.5], ["Se", "4e", 0.3112, 0.3112, 0.3112]], "relaxed_in": "r²SCAN+rVV10", "starting_structure": "a calculated one from the Open Quantum Materials Database"}, "values": {"sites": {"Na": {"Vzz_1e21_V_per_m2": -0.99, "asymmetry": 0.0, "Vzz_axis": "along ⟨100⟩", "isotope": "23Na", "quadrupole_coupling_size_MHz": 2.5, "highest_NQR_line_MHz": 1.25}, "V": {"Vzz_1e21_V_per_m2": 0.0}, "Se": {"Vzz_1e21_V_per_m2": 5.97, "asymmetry": 0.0}}}, "ground_state": {"method": "r²SCAN+rVV10", "program": "dft", "energy_above_hull_meV_per_atom": 101, "magnetic_order": "none"}, "notes_on_the_results": {"notes": ["Among the atoms of Na, Vzz lies along 3 different directions.", "The remaining notes are on the crystal's structure and ground state.", "The crystal lies 101 meV per atom above another structure of this formula, one from our own calculations in space group P-42_1c."]}, "run_times": {"this_property": ["r²SCAN+rVV10 single point with electric field gradients (8 atoms, 108 k-points): 17 s on 4 vCPUs (Intel Xeon)."]}}